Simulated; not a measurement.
{"material": "amorphous SiO₂/largely crystalline HfO₂ with an oxide layer of 50% Sm and 50% V", "family": "dipole layers between amorphous silica and largely crystalline hafnia", "design": {"dopant": "Sm", "codopant": "V", "share": 50}, "added_cations_1e14_per_cm2": {"Sm": 3.63, "V": 3.63}, "method": "Learned potentials made this structure. NEP89 quenched the two films, and PET-MAD relaxed them, and then, with every mass set to 25 u, melted the middle of the stack at 5000 K, held it at 3200 K for 4.5 ps, cooled it to 1400 K in 9 ps and then to 100 K, and relaxed it. r²SCAN in our DFT code at 500 eV (PAW, Γ point, dipole correction) then relaxed it for up to 12 steps, towards 0.12 eV/Å. Atoms tagged 0 stayed where the potentials put them, and those tagged 2 moved as one body. The undoped stacks' and crystalline oxides' values were calculated beforehand in our DFT code, with the same PAW files. A threshold shift is the vacuum step of a blank, which is the same stack with a layer of HfO₂, less this stack's. The learned potential is poor for open 4f shells, so it melted Y in place of Sm, and only the DFT relaxation tells the two apart. There Sm is trivalent, with its 4f electrons held in the core, so their levels are left out of the gap.", "check_against_measurements": "This method missed its check: for six elements, differences between mean shifts were 0.32 V off, where 0.25 was allowed and predicting no change gives 0.44. That supports a large change's direction, and not its size. The other quantities are unchecked. No measured shift was compared for Sm. No measured shift was compared for V.", "limits": "There is no silicon channel, gate metal or fixed charge, and the layer was put at the interface by hand. The potentials have no explicit long-range electrostatics. PET-MAD's energies favour large dipoles more than r²SCAN's do, so it probably exaggerates differences between layers. The slab's free faces can set its gap. The melt's height is fixed by an assumed volume for each oxide, which the added thickness mostly repeats.", "note": "This is one small glass. Its step scatters from glass to glass by 0.6 to 1.2 V, depending on the layer, so only the mean of many is a prediction. A state's shares are as our DFT code divides it among the atoms, and another division would give other shares.", "caution": "Some of these results are doubtful; see the notes after them.", "zero_of_the_shifts": "The blank only adds HfO₂ to HfO₂, which should shift nothing, yet its vacuum step lies 0.26 ± 0.05 V from that of the stack with no layer, for an unknown cause. So the zero of these shifts is unsure by about that much, and those from the blank were mostly more negative than the measured ones. This layer's mean shift is negative from the blank and positive from the stack with no layer, so the calculation doesn't show which way it moves a threshold.", "threshold_shift_of_all_cells_V": {"mean": -0.241, "standard_error": 0.066, "cells": 127, "mean_from_the_stack_with_no_layer": 0.026}, "r2SCAN": {"vacuum_step_hafnia_less_silica_eV": -0.589, "slab_gap_eV": 1.927, "highest_filled_state_shares": {"O": 0.95, "Si": 0.0, "Hf": 0.04, "Sm": 0.0, "V": 0.0}, "lowest_empty_state_shares": {"O": 0.25, "Si": 0.0, "Hf": 0.03, "Sm": 0.0, "V": 0.73}, "threshold_shift_V": -0.466, "largest_force_left_eV_per_angstrom": 0.051, "dopants": {"Sm": {"effective_coordination_number": 5.36, "oxygen_bond_angstrom": 2.322, "share_of_its_oxygens_on_Si": 0.28, "share_of_its_oxygens_on_Hf": 0.56}, "V": {"effective_coordination_number": 3.93, "oxygen_bond_angstrom": 1.722, "share_of_its_oxygens_on_Si": 0.19, "share_of_its_oxygens_on_Hf": 0.44}}, "Si_O_Si_bridges": 45, "oxygens_on_one_Si": 6, "O_O_bonds": 0}, "structure_from_the_learned_potentials": {"cell_angstrom": [10.5, 10.5, 30.0], "elements": "O Si O O O Si Si Si Si O O Si O O Si O O Si O O O Si O O O O O Si Si Si O O O O O Si O Si O Si O O O Si Si O O O Si Si O O Si O Si O O O O O O Si O O Si O O O O O O Si Hf O O Hf O Hf O Hf O O Hf O Hf O O O O O Hf Hf Hf O O Hf O O O Hf O Hf O Hf O O O O Hf Hf Hf Hf O Hf O O O Hf O O O O O Hf O Hf O O O O Hf O O O O Hf O O O O O Hf O O Sm V V Sm O Sm O O Sm O O V O O O O O O O O O O V O", "tags": "000101101000011110101101111000110100010111000001100111101000011001010111222211211122221111112221221122221111221112222112212122111112211121222211111111111111111111111111", "positions_angstrom": [[9.705, 2.914, 5.414], [5.353, 4.503, 6.825], [2.316, 9.972, 5.939], [6.102, 3.695, 10.683], [0.91, 6.389, 7.755], [8.85, 5.916, 12.116], [4.537, 9.069, 13.041], [0.956, 6.766, 6.155], [1.069, 7.043, 13.252], [6.154, 0.969, 8.02], [7.594, 1.298, 5.852], [10.492, 2.656, 8.564], [0.578, 3.699, 7.469], [7.647, 8.667, 10.321], [4.732, 2.857, 10.977], [1.805, 7.46, 10.06], [2.086, 10.018, 10.368], [9.18, 1.547, 6.191], [5.467, 10.05, 10.091], [6.654, 5.392, 6.446], [1.099, 3.525, 11.935], [2.225, 8.587, 11.133], [1.204, 1.643, 8.942], [6.147, 9.316, 12.427], [7.468, 6.332, 12.759], [3.951, 10.446, 13.639], [9.047, 4.301, 12.19], [7.882, 5.614, 7.451], [3.874, 9.891, 6.475], [2.011, 6.292, 8.94], [10.044, 6.548, 12.997], [6.351, 6.314, 10.028], [5.508, 2.968, 6.308], [2.041, 5.907, 12.471], [10.183, 0.298, 5.841], [0.75, 9.684, 6.404], [4.953, 0.424, 5.773], [7.729, 7.164, 9.753], [9.308, 1.839, 7.789], [2.175, 4.644, 11.455], [10.084, 0.112, 10.279], [3.614, 3.928, 11.436], [0.666, 5.363, 5.332], [6.073, 1.426, 6.455], [3.725, 6.947, 6.638], [9.153, 5.271, 6.606], [5.13, 4.514, 8.446], [1.908, 4.952, 9.845], [10.209, 3.333, 12.708], [10.303, 4.247, 6.148], [4.221, 5.457, 6.18], [9.635, 2.692, 10.023], [0.951, 0.093, 9.378], [7.71, 0.693, 11.067], [6.307, 4.767, 9.529], [3.804, 10.355, 8.039], [9.605, 1.777, 12.456], [2.442, 7.147, 5.702], [4.506, 8.368, 6.4], [0.769, 9.697, 8.037], [0.193, 8.203, 5.938], [6.772, 9.845, 10.989], [5.123, 1.91, 12.186], [7.91, 7.113, 8.101], [4.909, 0.551, 8.989], [1.238, 8.435, 12.401], [7.689, 4.542, 8.672], [4.333, 1.895, 9.72], [3.37, 6.848, 8.234], [3.725, 8.499, 11.763], [8.941, 6.42, 10.549], [9.211, 1.331, 10.872], [0.918, 6.492, 24.229], [0.91, 2.49, 22.661], [0.918, 5.015, 22.845], [4.416, 1.238, 24.242], [9.638, 8.834, 20.878], [2.748, 10.155, 19.14], [2.668, 5.342, 24.662], [1.026, 2.303, 20.52], [4.261, 3.76, 18.994], [10.372, 1.751, 16.326], [6.166, 3.901, 23.135], [6.168, 0.09, 24.668], [0.914, 1.235, 24.241], [7.914, 10.269, 22.847], [4.44, 0.853, 18.999], [2.675, 3.557, 21.071], [2.72, 8.824, 20.987], [2.677, 6.289, 20.333], [6.044, 4.81, 19.235], [4.324, 2.3, 20.518], [7.916, 6.491, 24.232], [4.413, 7.739, 22.654], [0.916, 10.27, 22.84], [7.763, 8.923, 16.944], [2.665, 2.532, 24.616], [7.911, 2.492, 22.656], [7.985, 0.472, 19.097], [9.887, 10.172, 19.273], [6.169, 7.781, 24.609], [7.915, 1.24, 24.24], [4.417, 10.266, 22.853], [2.666, 3.9, 23.14], [9.538, 3.734, 20.91], [8.256, 5.577, 19.246], [2.668, 1.078, 20.745], [4.45, 8.779, 19.086], [6.166, 9.153, 23.137], [9.665, 9.156, 23.126], [6.092, 10.129, 19.346], [2.63, 5.118, 18.597], [6.149, 1.097, 20.82], [4.417, 6.486, 24.237], [2.66, 7.784, 24.607], [9.658, 2.536, 24.618], [7.912, 7.741, 22.647], [1.046, 7.521, 20.559], [6.197, 6.261, 20.733], [9.667, 5.346, 24.659], [4.415, 5.015, 22.846], [6.62, 0.994, 14.219], [9.666, 7.787, 24.597], [4.454, 7.41, 20.525], [4.413, 2.488, 22.656], [2.665, 9.152, 23.132], [7.668, 2.5, 16.028], [2.685, 6.52, 17.228], [9.83, 6.285, 21.031], [6.193, 8.817, 21.017], [7.906, 7.363, 20.586], [9.667, 0.092, 24.657], [6.166, 5.34, 24.66], [6.077, 9.843, 17.286], [4.707, 6.253, 18.719], [7.888, 2.067, 20.558], [2.662, 0.09, 24.66], [7.601, 8.352, 18.933], [7.916, 5.019, 22.844], [0.918, 7.741, 22.643], [6.163, 2.532, 24.611], [9.664, 3.903, 23.14], [6.156, 3.619, 20.937], [8.302, 9.465, 15.012], [1.122, 8.042, 16.85], [7.831, 3.666, 17.169], [5.011, 1.392, 13.862], [4.522, 7.955, 16.928], [0.994, 0.88, 18.933], [8.672, 1.054, 14.7], [10.392, 3.418, 14.311], [9.719, 9.307, 17.406], [7.017, 7.859, 14.091], [9.738, 1.204, 20.767], [6.776, 7.412, 16.202], [9.876, 5.119, 19.722], [4.835, 8.082, 14.278], [0.511, 6.27, 18.862], [9.486, 4.334, 16.951], [1.273, 7.32, 14.798], [7.543, 3.1, 18.799], [1.068, 8.828, 19.092], [6.589, 4.768, 17.137], [4.386, 2.474, 14.841], [1.684, 3.829, 16.743], [2.793, 9.377, 17.168], [0.243, 3.349, 16.106], [0.842, 3.93, 19.245]]}, "structure_after_r2SCAN": {"cell_angstrom": [10.5, 10.5, 30.0], "elements": "O Si O O O Si Si Si Si O O Si O O Si O O Si O O O Si O O O O O Si Si Si O O O O O Si O Si O Si O O O Si Si O O O Si Si O O Si O Si O O O O O O Si O O Si O O O O O O Si Hf O O Hf O Hf O Hf O O Hf O Hf O O O O O Hf Hf Hf O O Hf O O O Hf O Hf O Hf O O O O Hf Hf Hf Hf O Hf O O O Hf O O O O O Hf O Hf O O O O Hf O O O O Hf O O O O O Hf O O Sm V V Sm O Sm O O Sm O O V O O O O O O O O O O V O", "tags": "000101101000011110101101111000110100010111000001100111101000011001010111222211211122221111112221221122221111221112222112212122111112211121222211111111111111111111111111", "positions_angstrom": [[9.705, 2.914, 5.414], [5.353, 4.503, 6.825], [2.316, 9.972, 5.939], [6.183, 3.602, 10.648], [0.91, 6.389, 7.755], [8.933, 5.762, 12.018], [4.724, 8.922, 13.056], [0.956, 6.766, 6.155], [0.983, 6.948, 13.167], [6.154, 0.969, 8.02], [7.594, 1.298, 5.852], [10.492, 2.656, 8.564], [0.578, 3.699, 7.469], [7.732, 8.618, 10.3], [4.78, 2.854, 11.014], [1.863, 7.428, 10.093], [2.112, 9.991, 10.38], [9.18, 1.547, 6.191], [5.504, 10.005, 10.042], [6.654, 5.392, 6.446], [1.378, 3.201, 11.764], [2.291, 8.563, 11.158], [1.204, 1.643, 8.942], [6.26, 9.211, 12.345], [7.473, 5.871, 12.594], [4.22, 10.286, 13.747], [9.541, 4.287, 12.17], [7.882, 5.614, 7.451], [3.874, 9.891, 6.475], [2.011, 6.292, 8.94], [9.861, 6.749, 12.94], [6.368, 6.287, 10.03], [5.508, 2.968, 6.308], [1.786, 5.73, 12.344], [10.183, 0.298, 5.841], [0.75, 9.684, 6.404], [4.953, 0.424, 5.773], [7.762, 7.11, 9.744], [9.308, 1.839, 7.789], [2.206, 4.535, 11.33], [10.1, 0.081, 10.239], [3.747, 4.076, 11.306], [0.666, 5.363, 5.332], [6.073, 1.426, 6.455], [3.725, 6.947, 6.638], [9.153, 5.271, 6.606], [5.13, 4.514, 8.446], [1.877, 4.901, 9.757], [10.53, 3.136, 12.637], [10.303, 4.247, 6.148], [4.221, 5.457, 6.18], [9.623, 2.69, 9.997], [0.984, 0.083, 9.377], [7.727, 0.669, 10.986], [6.312, 4.735, 9.536], [3.804, 10.355, 8.039], [9.722, 1.693, 12.355], [2.442, 7.147, 5.702], [4.506, 8.368, 6.4], [0.769, 9.697, 8.037], [0.193, 8.203, 5.938], [6.823, 9.799, 10.92], [5.025, 1.985, 12.311], [7.91, 7.113, 8.101], [4.909, 0.551, 8.989], [1.287, 8.372, 12.411], [7.689, 4.542, 8.672], [4.346, 1.858, 9.782], [3.37, 6.848, 8.234], [3.782, 8.458, 11.808], [8.993, 6.32, 10.469], [9.223, 1.305, 10.808], [1.494, 6.099, 24.144], [1.486, 2.096, 22.576], [1.494, 4.622, 22.76], [4.992, 0.845, 24.156], [10.165, 8.457, 20.772], [3.299, 9.817, 19.028], [3.244, 4.948, 24.576], [1.58, 1.968, 20.425], [4.858, 3.383, 18.919], [10.762, 1.443, 16.273], [6.742, 3.508, 23.05], [6.744, -0.304, 24.582], [1.49, 0.841, 24.156], [8.49, 9.875, 22.762], [4.991, 0.505, 18.894], [3.254, 3.197, 20.966], [3.288, 8.448, 20.906], [3.202, 5.948, 20.24], [6.61, 4.47, 19.207], [4.89, 1.911, 20.434], [8.493, 6.097, 24.147], [4.989, 7.345, 22.568], [1.492, 9.877, 22.754], [8.276, 8.563, 16.82], [3.241, 2.138, 24.53], [8.487, 2.098, 22.57], [8.532, 0.137, 19.031], [10.448, 9.867, 19.194], [6.745, 7.388, 24.524], [8.492, 0.846, 24.154], [4.993, 9.873, 22.767], [3.242, 3.506, 23.054], [10.108, 3.358, 20.811], [8.808, 5.247, 19.214], [3.217, 0.717, 20.652], [4.996, 8.436, 18.998], [6.742, 8.76, 23.052], [10.241, 8.762, 23.04], [6.644, 9.775, 19.241], [3.246, 4.726, 18.581], [6.698, 0.724, 20.728], [4.993, 6.092, 24.151], [3.236, 7.39, 24.521], [10.235, 2.142, 24.532], [8.488, 7.348, 22.561], [1.584, 7.191, 20.484], [6.74, 5.906, 20.681], [10.243, 4.953, 24.574], [4.992, 4.621, 22.761], [6.917, 0.855, 14.015], [10.243, 7.393, 24.511], [4.996, 7.068, 20.446], [4.989, 2.094, 22.571], [3.241, 8.759, 23.046], [8.026, 2.328, 15.916], [3.207, 6.048, 17.137], [10.41, 5.898, 21.019], [6.765, 8.452, 20.926], [8.436, 7.032, 20.495], [10.244, -0.302, 24.572], [6.742, 4.946, 24.575], [6.644, 9.539, 17.173], [5.228, 5.881, 18.688], [8.438, 1.708, 20.471], [3.238, -0.304, 24.575], [8.067, 7.967, 18.808], [8.492, 4.625, 22.759], [1.494, 7.347, 22.558], [6.739, 2.139, 24.525], [10.24, 3.51, 23.055], [6.75, 3.236, 20.863], [8.708, 9.222, 14.908], [1.538, 7.602, 16.836], [8.341, 3.424, 17.094], [5.272, 1.253, 13.914], [5.026, 7.534, 16.807], [1.548, 0.592, 18.821], [9.059, 0.842, 14.601], [10.796, 3.099, 14.219], [10.2, 8.985, 17.348], [7.382, 7.622, 13.884], [10.306, 0.845, 20.693], [7.271, 7.086, 16.009], [10.434, 4.8, 19.686], [5.11, 7.857, 14.197], [0.963, 6.019, 18.788], [10.005, 4.06, 16.852], [1.305, 7.001, 14.704], [8.098, 2.771, 18.696], [1.599, 8.548, 19.059], [7.134, 4.567, 17.128], [4.801, 2.198, 15.091], [2.183, 3.386, 16.622], [3.274, 8.992, 17.1], [0.716, 3.016, 16.022], [1.424, 3.66, 19.187]]}, "notes_on_the_results": {"known_limit": "Where our DFT code holds a lanthanide's 4f shell in the core, it uses pslibrary's PAW files with an added f projector. That projector was set by agreement with VASP, so a repeat in VASP isn't wholly independent. "}, "run_times": ["melt and quench of 2 cells with the learned potential PET-MAD, 64 runs (168 atoms): 2,203 to 5,305 s each on 4 vCPUs (AMD EPYC, Intel Xeon).", "r²SCAN relaxation in our DFT code, 128 runs (168 atoms): 153 to 782 s each on 16 vCPUs (AMD EPYC, Intel Xeon).", "HSE06 single point in our DFT code, 4 runs (168 atoms): 536 to 917 s each on 16 vCPUs (AMD EPYC)."]}